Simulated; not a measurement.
{"formula": "Ni2Ga", "space_group": "P6_3/mmc", "property": "phonon-limited electrical resistivity", "method": {"name": "An attempt at harmonic phonons and their coupling to the electrons by linear response in r²SCAN, without spin–orbit coupling", "program": "dft", "known_error": "In our tests, several metals that have been made had an imaginary phonon in PBEsol, and of the 48 that didn't, three had one in r²SCAN."}, "notes": ["The remaining notes are on the crystal's structure and ground state.", "A real form can lie above another if it is made at high pressure or temperature. DFT can also misrank two forms, as r²SCAN puts rutile above anatase, and hcp Co above bcc."], "structure": {"cell": {"a": 3.998, "c": 4.962}, "sites": [["Ni", "2a", 0, 0, 0], ["Ni", "2c", "1/3", "2/3", 0.25], ["Ga", "2d", "1/3", "2/3", 0.75]], "relaxed_in": "r²SCAN", "starting_structure": "a calculated one from the Materials Project"}, "values": {"resistivity_300K_microohm_cm": null}, "ground_state": {"method": "r²SCAN", "program": "dft", "energy_above_hull_meV_per_atom": 32, "magnetic_order": "none"}, "notes_on_the_results": {"notes": ["No value is given. In r²SCAN it has an imaginary harmonic phonon, of 6.3i meV at Γ. The crystal may distort, or be held by its atoms' own motion, or the functional may be wrong. In that phonon, Ni has 53% of the atoms' mean square displacement and Ga 47%. That displacement is 100% along c. Of the mean square motion between Ni and its nearest neighbours (Ni and Ga), 11% is along the bonds and the rest across them.", "The remaining notes are on the crystal's structure and ground state.", "The crystal lies 32 meV per atom above another structure of this formula, one built by analogy with a form of Pt₂Ga, in space group Pmma."]}, "run_times": {"this_property": ["r²SCAN single point, 2 runs (6 atoms): 5 s (180 k-points) and 9 s (1,470 k-points) on 4 vCPUs (AMD EPYC).", "r²SCAN relaxation (6 atoms, 800 k-points, 3 steps): 10 s on 4 vCPUs (AMD EPYC).", "r²SCAN DFPT electron–phonon coupling with its ground state, Boltzmann resistivity and Eliashberg equations, stopped early after an imaginary phonon (6 atoms, 9×9×9 k-mesh, 3×3×3 q-mesh): 95 s on 60 vCPUs (Intel Xeon).", "Together these used 97 vCPU-minutes."]}}